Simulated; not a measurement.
{"material": "amorphous SiO₂/largely crystalline HfO₂ with an oxide layer of 75% Ba and 25% Gd", "family": "dipole layers between amorphous silica and largely crystalline hafnia", "design": {"dopant": "Gd", "codopant": "Ba", "share": 75}, "added_cations_1e14_per_cm2": {"Ba": 5.44, "Gd": 1.81}, "method": "Learned potentials made this structure. NEP89 quenched the two films, and PET-MAD relaxed them, and then, with every mass set to 25 u, melted the middle of the stack at 5000 K, held it at 3200 K for 4.5 ps, cooled it to 1400 K in 9 ps and then to 100 K, and relaxed it. r²SCAN in VASP at 420 eV (PAW, Γ point, dipole correction) then relaxed it for up to 12 steps, towards 0.12 eV/Å. Atoms tagged 0 stayed where the potentials put them, and those tagged 2 moved as one body. A threshold shift is the vacuum step of a blank, which is the same stack with a layer of HfO₂, less this stack's. The learned potential is poor for open 4f shells, so it melted Y in place of Gd, and only the DFT relaxation tells the two apart. There Gd is trivalent, with its 4f electrons held in the core, so their levels are left out of the gap. Our DFT code has no PAW file of Eu, Gd or Yb with 4f in the core, so VASP calculated these cells. The undoped ones are our DFT code's.", "check_against_measurements": "This method missed its check: for six elements, differences between mean shifts were 0.32 V off, where 0.25 was allowed and predicting no change gives 0.44. That supports a large change's direction, and not its size. The other quantities are unchecked. No measured shift was compared for Ba. Measured with Gd alone, in other stacks: about −0.35 V from a cap of unknown dose, though +0.11 V without the gate's silicon overlayer (Caraveo-Frescas et al., Applied Physics Letters, 2012).", "limits": "There is no silicon channel, gate metal or fixed charge, and the layer was put at the interface by hand. The potentials have no explicit long-range electrostatics. PET-MAD's energies favour large dipoles more than r²SCAN's do, so it probably exaggerates differences between layers. The slab's free faces can set its gap. The melt's height is fixed by an assumed volume for each oxide, which the added thickness mostly repeats.", "note": "This is one small glass. Its step scatters from glass to glass by 0.6 to 1.2 V, depending on the layer, so only the mean of many is a prediction. A state's shares are of its weight inside VASP's PAW spheres, and another division would give other shares.", "zero_of_the_shifts": "The blank only adds HfO₂ to HfO₂, which should shift nothing, yet its vacuum step lies 0.26 ± 0.05 V from that of the stack with no layer, for an unknown cause. So the zero of these shifts is unsure by about that much, and those from the blank were mostly more negative than the measured ones.", "threshold_shift_of_all_cells_V": {"mean": -1.005, "standard_error": 0.079, "cells": 126, "mean_from_the_stack_with_no_layer": -0.74}, "r2SCAN": {"vacuum_step_hafnia_less_silica_eV": -0.378, "slab_gap_eV": 4.226, "highest_filled_state_shares": {"Si": 0.0, "O": 0.97, "Hf": 0.0, "Gd": 0.01, "Ba": 0.02}, "lowest_empty_state_shares": {"Si": 0.21, "O": 0.48, "Hf": 0.12, "Gd": 0.12, "Ba": 0.08}, "threshold_shift_V": -1.643, "largest_force_left_eV_per_angstrom": 0.367, "dopants": {"Ba": {"effective_coordination_number": 6.03, "oxygen_bond_angstrom": 2.702, "share_of_its_oxygens_on_Si": 0.68, "share_of_its_oxygens_on_Hf": 0.39}, "Gd": {"effective_coordination_number": 5.4, "oxygen_bond_angstrom": 2.284, "share_of_its_oxygens_on_Si": 0.4, "share_of_its_oxygens_on_Hf": 0.6}}, "Si_O_Si_bridges": 42, "oxygens_on_one_Si": 12, "O_O_bonds": 0}, "structure_from_the_learned_potentials": {"cell_angstrom": [10.5, 10.5, 30.0], "elements": "Si O O Si O O Si O O O O O O O O O O O Si Si O Si O O O O Si Si O O Si O O Si Si O Si O Si Si O O O O Si Si O O O O O O O Si Si O O O Si Si Si O O Si O O O Si O O O Si O Hf Hf O Hf O O O Hf O O Hf O O O O O O Hf Hf Hf O O O O Hf O Hf Hf O O Hf Hf O O Hf O Hf Hf O Hf O Hf O Hf O O O O O Hf O O Hf O O O Hf O O O O O O O O O O O Hf O Hf Gd O O Gd O O Ba O Ba O O O Ba Ba Ba O Ba", "tags": "11011001011100100110111101100100010001010000011110010010001101101000101011122212211221222112121122221112122112222112111122112212112121122122111211111111111111111", "positions_angstrom": [[5.286, 3.003, 13.909], [3.689, 6.812, 9.926], [6.627, 9.704, 5.625], [9.942, 1.032, 11.445], [0.128, 8.125, 13.679], [6.718, 4.893, 7.819], [4.509, 2.993, 8.532], [5.876, 2.939, 9.385], [7.6, 8.615, 7.917], [2.955, 1.369, 12.109], [9.839, 5.819, 14.822], [8.41, 0.814, 11.976], [5.556, 5.339, 5.482], [1.045, 4.351, 6.142], [4.121, 9.538, 9.99], [8.348, 3.036, 8.482], [1.243, 9.675, 5.756], [8.994, 6.227, 11.957], [8.856, 5.572, 10.536], [0.204, 8.68, 6.532], [6.266, 7.918, 10.13], [7.873, 1.428, 13.44], [4.582, 2.149, 15.101], [7.626, 4.5, 10.461], [4.457, 6.346, 7.601], [6.182, 4.24, 14.502], [4.661, 8.037, 10.557], [7.862, 9.688, 6.702], [9.864, 2.401, 6.445], [10.321, 4.912, 10.091], [4.021, 10.445, 8.641], [7.293, 3.114, 6.034], [2.915, 6.08, 5.508], [0.614, 3.49, 10.041], [3.371, 5.82, 8.664], [4.822, 3.277, 6.952], [7.117, 3.914, 9.062], [0.955, 8.144, 10.588], [1.555, 5.878, 6.398], [0.46, 7.046, 14.853], [3.652, 4.265, 9.081], [3.831, 10.454, 5.521], [1.917, 5.953, 7.979], [3.85, 1.557, 8.731], [6.113, 4.17, 6.48], [2.624, 2.867, 12.375], [8.449, 6.548, 9.285], [0.27, 0.894, 12.865], [6.45, 2.158, 13.107], [1.891, 1.73, 6.374], [5.171, 9.845, 7.66], [1.948, 3.64, 11.018], [8.015, 0.734, 7.19], [0.844, 2.901, 6.879], [0.256, 2.079, 14.029], [9.223, 9.119, 6.024], [2.683, 10.059, 7.806], [0.941, 3.118, 8.492], [10.461, 9.032, 9.755], [7.712, 7.982, 9.37], [2.395, 0.167, 6.319], [4.418, 8.013, 12.116], [7.666, 0.265, 14.508], [8.362, 2.306, 7.011], [10.105, 2.494, 10.809], [4.749, 7.971, 5.602], [0.517, 7.113, 6.141], [4.431, 6.442, 5.987], [8.838, 8.868, 10.161], [0.293, 8.938, 8.139], [0.122, 0.069, 10.353], [5.069, 9.499, 6.061], [7.734, 9.579, 18.522], [9.016, 3.75, 18.744], [8.996, 0.466, 19.192], [3.685, 9.172, 22.699], [4.802, 7.423, 22.988], [6.167, 0.42, 24.46], [2.574, 8.888, 19.252], [3.683, 5.677, 22.699], [4.8, 0.422, 22.985], [0.067, 9.622, 18.622], [7.723, 1.976, 18.622], [7.466, 9.166, 24.089], [3.685, 2.174, 22.697], [2.638, 6.032, 19.383], [8.935, 5.669, 22.7], [6.211, 2.166, 22.502], [8.61, 0.416, 24.51], [9.113, 2.517, 13.964], [0.912, 5.545, 20.342], [2.217, 9.17, 24.092], [4.029, 7.424, 18.9], [3.361, 3.924, 24.512], [5.209, 5.688, 18.774], [5.068, 3.912, 20.823], [8.61, 3.915, 24.509], [4.8, 3.925, 22.985], [8.614, 7.418, 24.516], [7.462, 2.165, 24.086], [3.699, 4.033, 19.092], [5.01, 2.135, 18.848], [3.316, 0.258, 17.185], [2.214, 2.172, 24.088], [3.724, 0.466, 19.24], [0.918, 3.923, 24.461], [8.936, 9.166, 22.699], [0.988, 9.29, 20.407], [2.256, 0.484, 20.63], [10.054, 7.418, 22.991], [10.05, 3.917, 22.986], [0.965, 9.161, 22.508], [7.465, 5.667, 24.089], [7.589, 0.447, 20.685], [6.53, 9.18, 20.291], [3.366, 7.425, 24.518], [1.137, 2.221, 20.349], [7.537, 4.095, 20.084], [5.068, 0.47, 20.843], [0.178, 7.443, 20.791], [6.213, 9.164, 22.504], [6.173, 7.418, 24.462], [6.4, 2.189, 20.311], [10.216, 3.826, 20.843], [6.168, 3.921, 24.46], [2.214, 5.673, 24.092], [10.237, 0.425, 20.867], [0.961, 2.166, 22.504], [3.38, 4.162, 17.148], [8.018, 5.04, 15.151], [6.212, 5.668, 22.503], [7.484, 7.348, 20.112], [0.962, 5.666, 22.506], [10.278, 2.138, 18.786], [10.216, 5.372, 18.765], [3.36, 0.424, 24.51], [8.934, 2.165, 22.696], [2.237, 3.908, 20.547], [0.923, 7.417, 24.467], [0.919, 0.422, 24.461], [3.545, 7.734, 17.028], [6.361, 5.739, 20.434], [5.008, 7.448, 20.844], [10.05, 0.417, 22.986], [2.728, 2.247, 16.402], [5.117, 9.3, 18.856], [0.353, 7.803, 16.296], [1.845, 9.081, 17.124], [1.946, 6.491, 14.542], [4.003, 3.625, 12.984], [8.776, 7.342, 17.708], [7.235, 6.739, 15.407], [6.181, 0.5, 16.636], [8.275, 4.419, 16.998], [0.818, 1.601, 15.446], [2.517, 2.203, 18.763], [1.333, 6.173, 12.026], [4.266, 5.968, 15.347], [8.152, 8.35, 13.17], [1.375, 3.183, 13.472], [2.313, 9.565, 12.449]]}, "structure_after_r2SCAN": {"cell_angstrom": [10.5, 10.5, 30.0], "elements": "Si O O Si O O Si O O O O O O O O O O O Si Si O Si O O O O Si Si O O Si O O Si Si O Si O Si Si O O O O Si Si O O O O O O O Si Si O O O Si Si Si O O Si O O O Si O O O Si O Hf Hf O Hf O O O Hf O O Hf O O O O O O Hf Hf Hf O O O O Hf O Hf Hf O O Hf Hf O O Hf O Hf Hf O Hf O Hf O Hf O O O O O Hf O O Hf O O O Hf O O O O O O O O O O O Hf O Hf Gd O O Gd O O Ba O Ba O O O Ba Ba Ba O Ba", "tags": "11011001011100100110111101100100010001010000011110010010001101101000101011122212211221222112121122221112122112222112111122112212112121122122111211111111111111111", "positions_angstrom": [[5.417, 3.725, 13.556], [3.719, 6.817, 9.929], [6.627, 9.704, 5.625], [9.969, 1.15, 11.329], [-0.136, 8.798, 13.23], [6.718, 4.893, 7.819], [4.509, 2.993, 8.532], [5.88, 2.927, 9.369], [7.6, 8.615, 7.917], [3.112, 1.596, 12.042], [10.022, 6.512, 14.517], [8.43, 1.042, 11.86], [5.556, 5.339, 5.482], [1.045, 4.351, 6.142], [4.105, 9.544, 9.99], [8.348, 3.036, 8.482], [1.243, 9.675, 5.756], [8.778, 6.198, 12.089], [8.739, 5.59, 10.621], [0.204, 8.68, 6.532], [6.264, 8.006, 10.156], [7.93, 1.826, 13.273], [4.674, 3.073, 14.834], [7.571, 4.476, 10.485], [4.457, 6.346, 7.601], [6.26, 5.067, 13.912], [4.649, 8.051, 10.574], [7.862, 9.688, 6.702], [9.864, 2.401, 6.445], [10.226, 5.019, 10.104], [4.021, 10.445, 8.641], [7.293, 3.114, 6.034], [2.915, 6.08, 5.508], [0.574, 3.627, 9.984], [3.371, 5.82, 8.664], [4.822, 3.277, 6.952], [7.117, 3.914, 9.062], [0.976, 8.144, 10.547], [1.555, 5.878, 6.398], [0.395, 7.929, 14.498], [3.652, 4.265, 9.081], [3.831, 10.454, 5.521], [1.917, 5.953, 7.979], [3.85, 1.557, 8.731], [6.113, 4.17, 6.48], [2.762, 3.1, 12.211], [8.357, 6.558, 9.36], [0.395, 1.129, 12.684], [6.593, 2.702, 12.968], [1.891, 1.73, 6.374], [5.171, 9.845, 7.66], [1.884, 3.82, 10.959], [8.015, 0.734, 7.19], [0.844, 2.901, 6.879], [0.341, 2.265, 13.857], [9.223, 9.119, 6.024], [2.683, 10.059, 7.806], [0.941, 3.118, 8.492], [10.48, 9.054, 9.743], [7.69, 8.017, 9.376], [2.395, 0.167, 6.319], [4.472, 8.087, 12.146], [7.632, 0.675, 14.324], [8.362, 2.306, 7.011], [10.083, 2.594, 10.68], [4.749, 7.971, 5.602], [0.517, 7.113, 6.141], [4.431, 6.442, 5.987], [8.85, 8.896, 10.126], [0.293, 8.938, 8.139], [0.119, 0.108, 10.292], [5.069, 9.499, 6.061], [7.509, 10.694, 18.019], [8.796, 4.87, 18.235], [8.743, 1.618, 18.664], [3.458, 10.346, 22.112], [4.575, 8.597, 22.401], [5.94, 1.594, 23.874], [2.333, 10.048, 18.7], [3.456, 6.851, 22.113], [4.573, 1.596, 22.399], [-0.185, 10.789, 18.068], [7.5, 3.138, 18.146], [7.239, 10.34, 23.502], [3.458, 3.348, 22.111], [2.38, 7.192, 18.75], [8.708, 6.843, 22.113], [5.984, 3.34, 21.915], [8.383, 1.59, 23.924], [9.262, 2.793, 13.724], [0.684, 6.719, 19.758], [1.99, 10.344, 23.506], [3.769, 8.608, 18.309], [3.134, 5.098, 23.925], [4.963, 6.878, 18.176], [4.815, 5.115, 20.25], [8.383, 5.089, 23.923], [4.573, 5.099, 22.399], [8.388, 8.592, 23.93], [7.235, 3.339, 23.5], [3.476, 5.203, 18.537], [4.766, 3.313, 18.34], [3.248, 1.383, 16.727], [1.988, 3.346, 23.501], [3.51, 1.634, 18.746], [0.692, 5.097, 23.875], [8.71, 10.34, 22.112], [0.748, 10.455, 19.836], [2.003, 1.647, 20.069], [9.827, 8.592, 22.404], [9.823, 5.091, 22.4], [0.739, 10.335, 21.922], [7.238, 6.841, 23.502], [7.354, 1.592, 20.148], [6.315, 10.315, 19.768], [3.139, 8.599, 23.932], [0.907, 3.382, 19.78], [7.273, 5.287, 19.502], [4.849, 1.644, 20.297], [-0.043, 8.609, 20.21], [5.986, 10.338, 21.918], [5.946, 8.592, 23.875], [6.174, 3.364, 19.753], [9.984, 4.985, 20.265], [5.942, 5.095, 23.873], [1.987, 6.847, 23.505], [10.002, 1.589, 20.301], [0.734, 3.34, 21.917], [3.252, 5.268, 16.573], [8.08, 5.912, 14.546], [5.986, 6.842, 21.917], [7.249, 8.49, 19.573], [0.736, 6.84, 21.919], [10.054, 3.276, 18.233], [9.958, 6.525, 18.223], [3.134, 1.598, 23.924], [8.707, 3.339, 22.109], [1.989, 5.082, 19.949], [0.696, 8.591, 23.88], [0.692, 1.596, 23.874], [3.469, 8.98, 16.42], [6.09, 6.91, 19.858], [4.763, 8.595, 20.268], [9.824, 1.591, 22.4], [2.679, 3.298, 15.876], [4.889, 10.446, 18.372], [0.238, 8.771, 15.867], [1.542, 10.355, 16.544], [1.959, 7.574, 14.145], [4.087, 4.048, 12.549], [8.586, 8.46, 17.184], [7.281, 7.599, 14.818], [5.868, 1.174, 16.186], [8.176, 5.354, 16.397], [0.816, 1.748, 15.289], [2.295, 3.351, 18.211], [1.089, 6.231, 12.145], [4.366, 7.02, 14.939], [7.89, 8.958, 12.772], [1.582, 3.368, 13.479], [2.305, 9.714, 12.311]]}, "run_times": ["melt and quench of 2 cells with the learned potential PET-MAD, 64 runs (161 atoms): 1,948 to 7,378 s each on 4 vCPUs (AMD EPYC, Intel Xeon).", "r²SCAN relaxation in VASP, 126 runs (161 atoms): 1,208 to 7,001 s each on 16 vCPUs (AMD EPYC, Intel Xeon).", "HSE06 single point in VASP, 4 runs (161 atoms): 1,937 to 2,268 s each on 16 vCPUs (AMD EPYC)."]}